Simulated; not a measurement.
{"formula": "Ca2Pt2In3Ga", "space_group": "Cm", "property": "electric field gradients and quadrupole couplings", "method": {"name": "r²SCAN", "program": "dft", "known_error": "These runs use's own PAW data, which differ from the ground state's."}, "notes": ["The gradients are for atoms at rest. Vzz is the tensor's principal value of largest size. A coupling is the size of eQVzz/h, for the isotope's tabulated quadrupole moment Q (Stone, IAEA, INDC(NDS)-0833, 2021). A site's number counts its element's sites in the structure's order.", "Spin–orbit coupling is left out, which can move the gradients at and beside Pt and In. In our tests it moved some heavy elements' by next to nothing, and Bi's in Bi₂Se₃ by over half."], "caution": "Some of these results are doubtful; see the notes after them.", "values": {"sites": {"Ca1": {"Vzz_1e21_V_per_m2": 3.14, "asymmetry": 0.96, "isotope": "43Ca", "quadrupole_coupling_size_MHz": 3.1, "highest_NQR_line_MHz": 0.598}, "Ca2": {"Vzz_1e21_V_per_m2": 3.29, "asymmetry": 0.78, "isotope": "43Ca", "quadrupole_coupling_size_MHz": 3.25, "highest_NQR_line_MHz": 0.651}, "Pt1": {"Vzz_1e21_V_per_m2": 12.9, "asymmetry": 0.81, "Vzz_axis": "towards a neighbouring Ca"}, "Pt2": {"Vzz_1e21_V_per_m2": 9.03, "asymmetry": 0.59, "Vzz_axis": "along a"}, "In1": {"Vzz_1e21_V_per_m2": 7.95, "asymmetry": 0.59, "isotope": "115In", "quadrupole_coupling_size_MHz": 148, "highest_NQR_line_MHz": 24.0}, "In2": {"Vzz_1e21_V_per_m2": 7.38, "asymmetry": 0.13, "isotope": "115In", "quadrupole_coupling_size_MHz": 138, "highest_NQR_line_MHz": 22.9}, "In3": {"Vzz_1e21_V_per_m2": 7.73, "asymmetry": 0.39, "isotope": "115In", "quadrupole_coupling_size_MHz": 144, "highest_NQR_line_MHz": 23.7}, "Ga": {"Vzz_1e21_V_per_m2": 6.54, "asymmetry": 0.13, "isotope": "69Ga", "quadrupole_coupling_size_MHz": 27.0, "highest_NQR_line_MHz": 13.6}}}, "structure": {"cell": {"a": 10.43, "b": 4.381, "c": 7.62, "beta": 90.83}, "sites": [["Ca", "2a", 0, 0, 0], ["Ca", "2a", 0.1386, 0, 0.5227], ["Pt", "2a", 0.2782, 0, 0.9879], ["Pt", "2a", 0.8486, 0, 0.5134], ["In", "2a", 0.4207, 0, 0.3027], ["In", "2a", 0.4337, 0, 0.7025], ["In", "2a", 0.71, 0, 0.1993], ["Ga", "2a", 0.7223, 0, 0.8091]], "relaxed_in": "r²SCAN", "starting_structure": "a calculated one from the Open Quantum Materials Database"}, "ground_state": {"method": "r²SCAN", "program": "dft", "energy_above_hull_meV_per_atom": 10, "magnetic_order": "none"}, "notes_on_the_results": {"notes": ["By Löwdin's projections in the DFT code, Pt1's d orbitals hold 9.08 electrons, and dxy + dx²−y² − (dxz + dyz)/2 − dz² is −0.07, with z along the axis of Vzz; Pt2's d orbitals hold 9.09 electrons, and dxy + dx²−y² − (dxz + dyz)/2 − dz² is −0.05, with z along the axis of Vzz. These counts move charge from anions to cations, so they compare only between sites with like neighbours, and to about 0.03 electron. A positive imbalance makes Vzz more positive, but uneven p orbitals, which aren't counted, often outweigh it.", "The gradient at Pt1 and Pt2 is what is left of large parts that cancel.", "At Ca1, Ca2, In1, In2, In3 and Ga, a coarser mesh of k-points may change the gradient by up to a quarter, or by 0.04 × 10²¹ V/m² where it is small.", "We haven't compared a gradient at Pt1 and Pt2 with measurement, so the known error doesn't cover it.", "Where the asymmetry is near 1, Vzz's sign and axis say little."]}, "run_times": {"this_property": ["r²SCAN single point with electric field gradients (8 atoms, 2,240 k-points): 49 s on 16 vCPUs (Intel Xeon).", "r²SCAN single point with electric field gradients on a coarser k-mesh as a check (8 atoms, 1,080 k-points): 2.0 min on 4 vCPUs (Intel Xeon).", "r²SCAN single point (8 atoms, 540 k-points): 24 s on 16 vCPUs (Intel Xeon).", "Together these used 27 vCPU-minutes."]}}